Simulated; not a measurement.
{"formula": "Mn2CrTiTe6", "space_group": "R3", "property": "band gap", "method": {"name": "HSE06, without phonons or spin–orbit coupling", "program": "dft", "known_error": "In our tests HSE06 left no gap in two magnets that are measured to have one of about 1 eV or more."}, "notes": ["The calculation keeps the crystal's symmetry, so it could miss a gap that needs orbitals or charges to order, or atoms to pair.", "The remaining notes are on the crystal's structure and ground state.", "r²SCAN+rVV10 can give a metal moments that are too large, or that the real one lacks, and can choose the wrong order."], "structure": {"cell": {"a": 7.012, "c": 18.3}, "sites": [["Mn", "3a", 0, 0, 0], ["Mn", "3a", 0, 0, 0.4987], ["Cr", "3a", 0, 0, 0.1802], ["Ti", "3a", 0, 0, 0.6776], ["Te", "9b", -0.0019, 0.6753, 0.5903], ["Te", "9b", 0.0143, 0.3426, 0.758]], "relaxed_in": "r²SCAN+rVV10", "starting_structure": "a calculated one from the Alexandria database"}, "values": {"band_gap_eV": 0.0}, "ground_state": {"method": "r²SCAN+rVV10", "program": "dft", "energy_above_hull_meV_per_atom": 57, "band_gap_eV": 0.0, "band_gap_with_spin_orbit_eV": 0.0, "magnetic_order": "ferromagnetic"}, "notes_on_the_results": {"notes": ["Neither spin has a gap at the Fermi level in HSE06."]}, "run_times": {"this_property": ["HSE06 single point with band energies, 2 runs (10 atoms, 4×4×4 k-mesh, bands at 4 k-points, spin-polarised): 2.2 to 4.5 min each on 16 vCPUs (AMD EPYC).", "PBEsol+U single point, 5 runs (10 atoms, 2×2×2 k-mesh, spin-polarised): 10 s to 2.0 min each on 4 vCPUs (AMD EPYC), summing to 5.0 min.", "PBEsol+U search for the lowest filling of the orbitals (10 atoms, 2×2×2 k-mesh, spin-polarised, light settings): 3.8 min on 4 vCPUs (AMD EPYC).", "PBEsol+U single point, 5 runs (10 atoms, 2×2×2 k-mesh, spin-polarised): 9 to 14 s each on 4 vCPUs (AMD EPYC), summing to 61 s.", "Together these used 2.5 vCPU-hours."]}}